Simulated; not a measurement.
{"formula": "AgCoPO4", "space_group": "I-4", "property": "effective masses", "method": {"name": "r²SCAN+U without spin–orbit coupling or phonons, as the bare bands' conductivity masses, averaged over each edge's carriers at 300 K", "program": "The DFT code and BoltzTraP2 26.3.1"}, "notes": ["A carrier's mass is the harmonic mean over directions.", "The distance to the next band is the least at one k-point, among the states within 0.1 eV of the edge.", "The moments are held in their order, which a real crystal may have lost at 300 K. Another order, even of nearly the same energy, can halve or double a heavy mass.", "These masses can depend strongly on the U, and with the same U two codes differed by a quarter in one of our tests. Real carriers in such a crystal may hop as small polarons, which are left out.", "The remaining notes are on the crystal's structure and ground state.", "In our tests on oxides, the gap in r²SCAN with a U missed measured ones by 0.5 eV on average, and was about as often too wide as too narrow.", "r²SCAN+U can choose the wrong magnetic order, or give one to a crystal that really has none."], "caution": "Some of these results are doubtful; see the notes after them.", "values": {"electron_mass_mₑ": 0.5, "electron_density_of_states_mass_mₑ": 0.5, "effective_density_of_conduction_states_at_300_K_per_cm3": 8.8e+18, "distance_to_the_next_conduction_band_of_its_spin_eV": 1.27, "hole_mass_mₑ": 3.2, "hole_masses_by_direction_mₑ": {"in the ab plane": 2.7, "along c": 5.0}, "hole_density_of_states_mass_mₑ": 2.7, "effective_density_of_valence_states_at_300_K_per_cm3": 1.1e+20, "distance_to_the_next_valence_band_of_its_spin_eV": 0.25}, "structure": {"cell": {"a": 5.193, "c": 7.44}, "sites": [["Ag", "2a", 0, 0, 0], ["Co", "2b", 0, 0, 0.5], ["P", "2c", 0, 0.5, 0.25], ["O", "8g", 0.1382, 0.2962, 0.3661]], "relaxed_in": "r²SCAN+U (U = 2.3 eV on Co)", "starting_structure": "a calculated one from the Alexandria database"}, "ground_state": {"method": "r²SCAN+U", "program": "dft", "energy_above_hull_meV_per_atom": 23, "magnetic_order": "antiferromagnetic"}, "notes_on_the_results": {"notes": ["The magnetic cell is twice as large as the crystal's primitive cell. That folds the bands, so the next band can be the same one, brought from another wavevector.", "The remaining notes are on the crystal's structure and ground state.", "The crystal lies 23 meV per atom above another structure of this formula, a measured one (COD 1007137) in space group P-1."], "on_the_method": {"known_error": "We have no test on magnets or on bands as narrow as its holes', whose masses depend strongly on the functional and the U, and whose real carriers often hop as small polarons."}}, "run_times": {"this_property": ["r²SCAN+U single point with band energies, 5 runs (14 atoms, 200 k-points, spin-polarised): from 14 s (bands at 46 k-points) to 37 s (bands at 320 k-points) on 16 vCPUs (AMD EPYC), summing to 2.0 min.", "BoltzTraP2, band interpolation and Boltzmann transport (14 atoms, 6 bands, 239 irreducible k-points): 5 s on 4 vCPUs (Intel Xeon).", "Together these used 32 vCPU-minutes."]}}